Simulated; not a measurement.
{"formula": "Sc3Co2", "space_group": "P-3m1", "property": "altermagnetism and spin splitting", "method": {"name": "r²SCAN", "program": "dft", "known_error": "Its classing of a given order agreed with a second analysis for all 137 antiferromagnets in our tests, so it is as sure as the calculated order and structure."}, "notes": ["The remaining notes are on the crystal's structure and ground state.", "r²SCAN puts the magnetic metals Cr, Fe and Co too low in energy beside many of their compounds, so one that has been made can seem unstable, most of all where that element is among its competing phases.", "r²SCAN can give a metal moments that are too large, or that the real one lacks, and can choose the wrong order."], "caution": "The crystal's structure or ground state is in some doubt; see the notes after the results.", "values": {"is_altermagnet": false, "largest_spin_moment_within_a_sphere_μB": 0.8}, "structure": {"cell": {"a": 4.378, "c": 5.385}, "sites": [["Sc", "1a", 0, 0, 0], ["Sc", "2d", "1/3", "2/3", 0.337], ["Co", "2d", "1/3", "2/3", 0.8502]], "relaxed_in": "r²SCAN", "starting_structure": "a calculated one from the Alexandria database"}, "ground_state": {"method": "r²SCAN", "program": "dft", "energy_above_hull_meV_per_atom": 153, "magnetic_order": "antiferromagnetic"}, "notes_on_the_results": {"notes": ["In the calculated order, spins are opposed in 1/3 of the Co–Co pairs at 3.00 Å. The real crystal's pattern can be another.", "It isn't an altermagnet, since a translation takes one spin's atoms to the other's, which makes the two spins' bands the same at every k-point. None of the orders that were searched is one.", "The remaining notes are on the crystal's structure and ground state.", "Another structure of this formula, one built by analogy in space group Pnnm, lies 40 meV per atom below the crystal.", "In its magnetic order, a distortion strains the crystal by up to 0.6%, which is averaged out in the structure that is given."]}}